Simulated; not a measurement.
{"formula": "La2Ni3CuSn4", "space_group": "P-4m2", "property": "optical response and colour of a metal", "method": {"name": "r²SCAN", "program": "dft", "known_error": "In our tests on 21 metals, its reflectance near 633 nm missed the measured one by 4 percentage points in the median, but by 19 to 28 in copper, TiN and AuAl₂, and in an earlier test by 38 in VN."}, "notes": ["The spectrum is that of independent particles, without local fields or spin–orbit coupling. The free electrons' damping isn't calculated, but taken as 0.1 eV. The transitions between bands are smeared by 0.1 eV, and their lifetimes, which would smooth peaks and dips, are left out.", "A reflectance is a flat surface's at normal incidence, and the colour is that of its mirror reflection in daylight. They and ε are means over polarisations. The film is free-standing and has that mean ε, and the sunlight is AM1.5G. The sphere is far smaller than the wavelength, and a value for a range is a mean over photon energy. The dip is the lowest clear local minimum from 390 to 750 nm, and its place is only rough.", "r²SCAN misplaces the f levels of La, so the transitions from or to them are unreliable.", "The lowest plasmon is taken as the first energy at which ε₁ rises through zero with an ε₂ under 2, or under 5 if that zero is sharp. The strongest peak of energy loss can lie far higher. Over 8 eV ε₁ often grazes zero, so the plasmon can be many eV wide, and another zero could have counted. Its energy hasn't been tested against measurement."], "values": {"unscreened_plasma_energy_of_free_electrons_eV": 4.56, "least_unscreened_plasma_energy_over_polarisations_eV": 4.09, "polarisation_of_plasmon_and_onset": "across c", "lowest_plasmon_eV": 13.84, "interband_onset_eV": null, "reflectance_percent": {"450 nm": 41, "550 nm": 44, "633 nm": 44, "650 nm": 43}, "permittivity_at_633_nm": {"ε1": 2.1, "ε2": 13}, "dip_in_reflectance": {"wavelength_nm": 400, "reflectance_percent": 38}, "interband_ε2": {"0.5 eV": 52, "0.75 eV": 28, "1 eV": 20, "1.25 eV": 16, "1.5 eV": 15, "2 eV": 13, "3 eV": 10, "5 eV": 7.8}, "colour_CIELAB": {"L*": 72, "a*": -1, "b*": 4, "C*": 4}, "sunlight_absorbed_by_an_opaque_piece_percent": 46, "daylight_through_a_10_nm_film_percent": 34, "width_of_hyperbolic_range_eV": 0.0, "absorption_of_a_small_sphere_in_water_um2_per_um3": {"400 to 700 nm": 18, "700 to 1350 nm": 8.7}, "mean_interband_ε2_from_800_to_2500_nm": 24}, "structure": {"cell": {"a": 4.475, "c": 10.255}, "sites": [["La", "2g", 0, 0.5, 0.2416], ["Ni", "1a", 0, 0, 0], ["Ni", "2g", 0, 0.5, 0.6243], ["Cu", "1b", 0.5, 0.5, 0], ["Sn", "1c", 0.5, 0.5, 0.5], ["Sn", "1d", 0, 0, 0.5], ["Sn", "2g", 0, 0.5, 0.8716]], "relaxed_in": "r²SCAN", "starting_structure": "a calculated one from the Alexandria database"}, "ground_state": {"method": "r²SCAN", "program": "dft", "energy_above_hull_meV_per_atom": 4, "magnetic_order": "none"}, "notes_on_the_results": {"notes": ["The free electrons' plasma energy is 4.56 eV (4.8 across c and 4.1 along c). The plasmon is given for light polarised across c, where the crystal conducts best. That polarisation's ε₁ first rises through zero at 1.82 eV, but with an ε₂ of 13 that is too damped to count as a plasmon. The lowest zero that is sharp, or has little loss, is the plasmon at 13.84 eV.", "Up to 8 eV, the mean ε₂ of the transitions between bands has a local peak of 14 at 3.7 eV. For light polarised across c, the ε₂ of the transitions between bands is already over 1 at 0.3 eV, the lowest energy that is looked at, so no onset is given. A clear window, in which it stays under 1 just above the plasmon, is looked for only where the plasmon lies under 5 eV.", "At 633 nm, depending on the polarisation, it reflects 47% across c and 38% along c, a contrast of 10 points by the unrounded values.", "Between 0.5 and 5 eV, a small sphere of it in water absorbs with its most prominent peak at 1.76 eV, where its cross-section for each volume is 16 μm² per μm³ and ε is 0.33 + 8.4i for the polarisation that absorbs most. By 5 eV that cross-section has risen further, to 61. The sphere's plasmon needs ε₁ near −3.5 and a small ε₂.", "From 3.86 eV to 4.42 eV, ε₁ is negative for one polarisation and positive for another, and that is the widest of several such stretches. But to count as hyperbolic it has to be larger in size than ε₂ in both, and no such range is 0.05 eV wide. Within that stretch it comes nearest at 4.28 eV, where ε is −2.3 + 12i across c and 1.1 + 10i along c."]}, "run_times": {"this_property": ["r²SCAN single point with independent-particle optics (10 atoms, 294 k-points, 147-point k-mesh for the optics, 176 bands, k·p interpolation between the k-points): 2.5 min on 4 vCPUs (AMD EPYC)."]}}